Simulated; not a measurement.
{"formula": "Pd3Pt2In4", "space_group": "C2/m", "property": "electric field gradients and quadrupole couplings", "method": {"name": "r²SCAN", "program": "our DFT code", "known_error": "These runs use's own PAW data, which differ from the ground state's."}, "notes": ["The gradients are for atoms at rest. Vzz is the tensor's principal value of largest size. A coupling is the size of eQVzz/h, for the isotope's tabulated quadrupole moment Q (Stone, IAEA, INDC(NDS)-0833, 2021). A site's number counts its element's sites in the structure's order.", "Spin–orbit coupling is left out, which can move the gradients at and beside Pt and In. In our tests it moved some heavy elements' by next to nothing, and Bi's in Bi₂Se₃ by over half.", "We haven't compared a gradient at Pt with measurement, so the known error doesn't cover it."], "structure": {"cell": {"a": 8.712, "b": 4.167, "c": 8.765, "beta": 101.78}, "sites": [["Pd", "2a", 0, 0, 0], ["Pd", "4i", 0.3394, 0, 0.4313], ["Pt", "4i", 0.3286, 0, 0.7912], ["In", "4i", 0.0246, 0, 0.3421], ["In", "4i", 0.3404, 0, 0.1154]], "relaxed_in": "r²SCAN", "starting_structure": "a calculated one from the Alexandria database"}, "values": {"sites": {"Pd1": {"Vzz_1e21_V_per_m2": 5.27, "asymmetry": 0.13, "isotope": "105Pd", "quadrupole_coupling_size_MHz": 84.2, "highest_NQR_line_MHz": 25.2}, "Pd2": {"Vzz_1e21_V_per_m2": -2.71, "asymmetry": 0.72, "isotope": "105Pd", "quadrupole_coupling_size_MHz": 43.2, "highest_NQR_line_MHz": 12.0}, "Pt": {"Vzz_1e21_V_per_m2": 12.1, "asymmetry": 0.1, "Vzz_axis": "at 49° to its shortest bond (to In)"}, "In1": {"Vzz_1e21_V_per_m2": 5.78, "asymmetry": 0.07, "isotope": "115In", "quadrupole_coupling_size_MHz": 108, "highest_NQR_line_MHz": 18.0}, "In2": {"Vzz_1e21_V_per_m2": -6.07, "asymmetry": 0.59, "isotope": "115In", "quadrupole_coupling_size_MHz": 113, "highest_NQR_line_MHz": 18.3}}}, "ground_state": {"method": "r²SCAN", "program": "our DFT code", "energy_above_hull_meV_per_atom": 87, "magnetic_order": "none"}, "notes_on_the_results": {"notes": ["By Löwdin's projections in our DFT code, Pt's d orbitals hold 9.14 electrons, and dxy + dx²−y² − (dxz + dyz)/2 − dz² is +0.04, with z along the axis of Vzz. These counts move charge from anions to cations, so they compare only between sites with like neighbours, and to about 0.03 electron. A positive imbalance makes Vzz more positive, but uneven p orbitals, which aren't counted, often outweigh it.", "The gradient at Pd1, Pd2 and Pt is what is left of large parts that cancel. In our repeats of gradients over 0.3 × 10²¹ V/m² that passed our other checks, our DFT code's and VASP's sizes differed by over a quarter at 3 of 36 sites of Pd.", "At Pd1, Pd2, In1 and In2, a coarser mesh of k-points may change the gradient by up to a quarter, or by 0.04 × 10²¹ V/m² where it is small."]}, "run_times": {"this_property": ["Our DFT code, r²SCAN single point with electric field gradients (9 atoms, 2,400 k-points): 29 s on 16 vCPUs (Intel Xeon).", "Our DFT code, r²SCAN single point with electric field gradients on a coarser k-mesh as a check (9 atoms, 1,296 k-points): 1.8 min on 4 vCPUs (Intel Xeon).", "Our DFT code, r²SCAN single point (9 atoms, 576 k-points): 23 s on 16 vCPUs (Intel Xeon).", "Together these used 21 vCPU-minutes."]}}